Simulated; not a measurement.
{"material": "amorphous Ga₃₀As₂₁Se₄₉", "nominal_atomic_percent": {"As": 21.0, "Ga": 30.0, "Se": 49.0}, "how_its_cells_were_made": "A learned potential (a NEP) cooled 6 melts of about 100 atoms (starting temperature 1200 K) at 0.7 K/ps, under 0.3 GPa, and another, PET-MAD, annealed them. VASP, in r²SCAN+rVV10 without spin, then relaxed each glass's atoms and volume at 0 K. The melts were cooled under a load, which was chosen to bring six trial glasses near their measured densities. So fast a quench leaves more disorder than a real glass has, and the composition may really crystallise or unmix.", "cell": "Number 2 of 6. One cell's values scatter about the glass's.", "atoms_in_the_cell": {"As": 21, "Ga": 31, "Se": 50}, "structure": {"method": "A learned potential's quench, last relaxed in r²SCAN+rVV10 by our DFT code.", "cubic_cell_side_angstrom": 13.921, "positions_angstrom": {"As": [[9.41, 12.27, 5.74], [13.62, 4.44, 7.52], [5.76, 11.77, 5.5], [2.81, 4.05, 9.4], [1.63, 5.83, 8.16], [6.53, 3.07, 7.9], [8.72, 2.36, 9.04], [3.11, 2.13, 7.82], [3.65, 5.09, 6.06], [0.93, 1.03, 7.69], [6.71, 7.18, 11.36], [1.28, 2.98, 10.89], [6.01, 5.75, 5.75], [3.17, 2.79, 5.44], [1.68, 13.08, 9.1], [7.77, 11.01, 4.2], [7.11, 3.6, 5.58], [6.88, 5.19, 9.78], [7.73, 9.29, 10.58], [13.55, 2.54, 9.14], [4.22, 13.88, 8.98]], "Ga": [[0.34, 10.44, 1.73], [0.2, 10.99, 11.47], [2.72, 6.01, 3.98], [9.79, 0.93, 12.98], [10.61, 8.04, 6.1], [0.29, 5.07, 11.85], [2.84, 12.16, 1.46], [6.31, 0.66, 7.58], [12.36, 11.26, 7.57], [11.68, 2.79, 3.36], [0.7, 3.43, 5.38], [4.27, 3.49, 1.08], [1.41, 10.57, 8.12], [9.4, 4.34, 6.15], [9.86, 13.46, 2.54], [3.66, 9.56, 3.41], [4.32, 11.53, 12.4], [0.79, 4.14, 1.44], [6.0, 6.51, 3.39], [7.12, 6.7, 7.86], [6.63, 13.72, 10.94], [7.95, 2.98, 1.8], [11.14, 4.47, 13.67], [11.76, 13.39, 10.3], [11.02, 11.37, 13.32], [10.02, 6.36, 2.96], [0.07, 8.95, 4.97], [2.8, 8.34, 10.3], [7.52, 11.45, 0.27], [4.7, 4.82, 10.86], [9.38, 7.84, 13.35]], "Se": [[12.02, 13.53, 7.97], [7.9, 5.36, 2.38], [7.0, 9.05, 8.32], [9.46, 10.02, 0.66], [11.06, 1.56, 11.12], [11.16, 4.88, 4.5], [5.8, 10.04, 13.53], [9.46, 1.78, 3.38], [7.51, 12.71, 2.44], [0.71, 12.71, 2.3], [10.51, 11.53, 11.03], [2.36, 10.06, 11.93], [13.38, 9.93, 9.4], [5.86, 2.07, 2.18], [1.19, 5.92, 13.86], [3.4, 9.34, 8.24], [8.16, 13.8, 9.02], [0.37, 11.22, 6.02], [4.12, 5.89, 2.0], [12.54, 3.0, 1.08], [0.5, 5.25, 3.65], [3.73, 13.43, 13.64], [7.6, 13.73, 13.13], [4.8, 1.41, 10.82], [11.12, 12.22, 4.09], [9.73, 7.91, 10.95], [0.75, 6.94, 10.2], [11.24, 13.56, 0.54], [4.26, 7.09, 11.79], [10.28, 2.41, 7.27], [5.33, 3.6, 12.81], [11.84, 5.02, 11.49], [12.87, 9.01, 2.94], [13.23, 1.61, 4.67], [12.89, 7.61, 6.59], [9.46, 8.32, 4.08], [13.04, 10.07, 13.42], [9.54, 6.33, 7.57], [11.11, 6.68, 0.79], [9.01, 3.19, 13.53], [3.79, 11.9, 4.05], [7.3, 6.68, 13.6], [5.34, 11.8, 10.21], [6.22, 0.18, 5.3], [2.28, 2.33, 1.57], [0.4, 13.37, 11.17], [10.17, 10.33, 7.13], [2.63, 9.68, 1.24], [2.44, 8.23, 4.98], [5.93, 8.86, 3.28]]}}, "density": {"method": "The volume that VASP's r²SCAN+rVV10 gave after the learned potential's quench.", "known_error": "It was about 4% under the measured density in 32 chalcogenide glasses and films.", "g_per_cm3": 4.73}, "thermal_conductivity": {"method": "Calculated by the harmonic theory of Allen and Feldman, in r²SCAN+rVV10 without spin, by our plane-wave PAW DFT code. That relaxed the cell's atoms again at its volume, to 0.003 eV/Å, and found its force constants by perturbation theory, at 420 eV and Γ. They were interpolated to 4×4×4 wavevectors, with the long-ranged forces of the Born charges. A mode's diffusivity sums its couplings to the others by the heat flux, and we gave that sum's delta function a Gaussian's standard deviation of 0.49 meV, which is four spacings of the lower half of the modes. The modes have Bose–Einstein statistics, and the structure is frozen at every temperature. Anharmonicity, the long free paths of sound waves, any electrons' heat and a film's interfaces are left out.", "known_error": "It usually reads low, and it failed its check on changes. For about 35 chalcogenide glasses and films at room temperature, it gave a median of about 0.75 of the measured value, and 0.6 to 1.15 for eight in ten. Most bulk selenides read about 0.7, as did Ge₂Sb₂Te₅, the best-measured film, while one laboratory's films and two Te-rich glasses mostly read high. It followed the changes among bulk Ge–Ga–Se glasses, but among like tellurides it did worse than assuming none. Other temperatures are unchecked, and many such glasses soften or crystallise below 600 K.", "at_300_k_w_per_m_k": 0.219, "along_x_y_and_z_at_300_k_w_per_m_k": [0.238, 0.199, 0.22], "by_temperature_w_per_m_k": {"100 K": 0.187, "150 K": 0.205, "200 K": 0.212, "250 K": 0.216, "300 K": 0.219, "400 K": 0.221, "500 K": 0.222, "600 K": 0.223}}, "dielectric_response": {"method": "Perturbation theory in r²SCAN+rVV10 by our DFT code, on one shifted k-point, with the ions' part from the harmonic modes at Γ. One soft mode can dominate that part in a cell.", "known_error": "These weren't checked against measurements, and defect levels in a quenched cell's gap can inflate them. In 99 chalcogenide cells the electronic constant was a median 6% above that of a method in VASP, and the static one 9%. In this cell, the program warned that the k-points may be too few for this response.", "electronic_dielectric_constant": 8.64, "static_dielectric_constant": 14.2, "mean_born_charges_e": {"As": 0.34, "Ga": 2.53, "Se": -1.71}}, "run_times": ["r²SCAN+rVV10 relaxation, perturbation theory with a field and Allen–Feldman sums in our DFT code (102 atoms): 3,469 s on 16 vCPUs (AMD EPYC)."]}